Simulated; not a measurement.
{"formula": "K2CoO2", "space_group": "P2_1/c", "property": "orbital make-up of the electronic states", "method": {"name": "r²SCAN+U (U = 2.3 eV on Co), with Löwdin's projections of the states", "program": "our DFT code", "known_error": "In our tests on eleven compounds of Cr to Ni, VASP's U, which acts on other orbitals than our DFT code's, gave the d states 1 to 9 points more of the valence edge, in one made the lowest empty state another band's, and moved the d states' centre up by up to 0.4 eV and the anion's p down by up to 0.6 in the five where those were compared, while another choice of orbitals often changes a share by 10 to 60% of itself."}, "notes": ["Our DFT code projects the states on free atoms' orbitals, made orthogonal by Löwdin's method, and our own script averages over energy, so counts and shares are approximate.", "A shell's centre is the mean energy of the middle 80% of its filled states, over all its element's atoms, and its marks are the means around their 10% and 90% points. Its count includes its share of the bonds, so a formally empty shell has one too.", "What a shell has below the lowest energy that is counted, as in the 2s bands of N, O and F, is left out, so its count can be short.", "Energies are from the valence-band top, and states are counted down to −12 eV, or −17 for K 3p. A shell may have gaps between its marks, so its centre is a mean and needn't be a level. Weight in a distant band can pull a mark far out, and the centre too.", "The U lowers the filled states of the shell that it acts on and raises the empty ones, so these figures depend on its size.", "The shares of the highest filled and the lowest empty state are means over any states that are degenerate with them. Those within 0.3 eV can differ, since a flatter band nearby can outweigh that state.", "The remaining notes are on the crystal's structure and ground state.", "In our tests on oxides, the gap in r²SCAN with a U missed measured ones by 0.5 eV on average, and was about as often too wide as too narrow.", "r²SCAN+U can choose the wrong magnetic order, or give one to a crystal that really has none."], "caution": "Some of these results are doubtful; see the notes after them.", "structure": {"cell": {"a": 6.532, "b": 9.474, "c": 6.896, "beta": 116.74}, "sites": [["K", "4e", 0.2172, 0.0851, 0.3968], ["K", "4e", 0.2508, 0.7375, 0.6392], ["Co", "4e", 0.3025, 0.0677, 0.9045], ["O", "4e", 0.0447, 0.1518, 0.7253], ["O", "4e", 0.4885, 0.0175, 0.1962]], "relaxed_in": "r²SCAN+U (U = 2.3 eV on Co)", "starting_structure": "a calculated one from the Materials Project"}, "values": {"filled_shells": {"K 3p": {"electrons_per_atom": 5.9, "centre_eV": -13.08, "lower_mark_eV": -13.4, "upper_mark_eV": -12.9}, "Co 3d": {"electrons_per_atom": 7.2, "centre_eV": -2.94, "lower_mark_eV": -5.2, "upper_mark_eV": -0.2}, "O 2p": {"electrons_per_atom": 5.2, "centre_eV": -2.06, "lower_mark_eV": -4.2, "upper_mark_eV": -0.4}}, "shares_within_0.3_eV_of_the_valence_band_top_percent": {"O 2p": 54, "Co 3d": 41, "the rest": 4}, "shares_within_0.3_eV_of_the_conduction_band_bottom_percent": {"Co 3d": 27, "O 2p": 10, "the rest": 63}, "shares_of_the_highest_filled_state_percent": {"O 2p": 63, "Co 3d": 32, "the rest": 5}, "shares_of_the_lowest_empty_state_percent": {"Co 3d": 17, "O 2p": 7, "the rest": 76}}, "ground_state": {"method": "r²SCAN+U", "program": "our DFT code", "energy_above_hull_meV_per_atom": 7, "magnetic_order": "antiferromagnetic"}, "notes_on_the_results": {"notes": ["The highest energy at which K 3p holds most of the states is −12.78 eV, and the next band begins 7.45 eV above that.", "The rest of the states lies in shells that aren't named, such as most elements' outer s, or in no orbital, as between the atoms. At the conduction-band bottom it is so large that the named shells are a poor description. Most metals' empty p shells aren't projected on, so their neighbours' counts and shares take in part of that weight.", "The remaining notes are on the crystal's structure and ground state.", "The lowest calculated mixture of competing phases rests on the fitted energy of Co, with which that metal's compounds are usually off by 0.1 eV for each of its atoms, and seldom by over 0.3. Alloys and other metal-rich compounds of Co are left out in r²SCAN+U, and one of them might lower the mixture.", "The electrons with a U may settle in several states, and this is the lowest that a search found in this cell."]}, "run_times": {"this_property": ["Our DFT code, r²SCAN+U single point with density of states (20 atoms, 60 k-points, 540-point k-mesh for the density of states, spin-polarised): 3.7 min on 16 vCPUs (AMD EPYC)."]}}